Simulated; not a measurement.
{"material": "amorphous Ba₀.₆Si₀.₄O₁.₄ on Ge₇Sn", "family": "amorphous insulators on silicon, germanium and other cubic channels", "design": {"channel": "Ge7Sn", "host": "Ba", "guest": "Si", "share": 0.4, "nitrogen": 0}, "what": "one periodic stack of amorphous Ba₀.₆Si₀.₄O₁.₄ and Ge₇Sn(001), with two interfaces", "formula": "Ba33Sn12Ge76O93Si22", "method": "A stack is periodic, with two abrupt interfaces on Ge₇Sn(001), and has no native oxide, interlayer, hydrogen or fixed charge. The insulator has just enough extra anions to take the electrons of the faces' cut bonds. The channel is an unstrained, ordered cell of eight atoms, and not a random alloy. The insulator was melted and quenched between the faces by the learned potential PET-MAD, with every mass set to 25 u, under restraints that keep the channel whole, its back bonds free of anions, the anions apart and the film unpolarised. Then r²SCAN relaxed it for up to about eight steps at one k-point, with the channel's inner planes held, and lined up the two sides by the potentials at their atoms. The insulator's edges are medians over 6 cells of the glass alone, which PET-MAD quenched and r²SCAN relaxed. They are from PBE0 with 1/ε∞ of exact exchange, in one snapshot of PET-MAD's zero-point and 300 K vibrations. The channel's edges are HSE06's at r²SCAN's lattice, with the valence edge raised as spin–orbit coupling raises r²SCAN's. The code is our DFT code, but for the channel's lattice and spin–orbit shift and the glass's ε∞, which are VASP's.", "check_against_measurements": {"summary": "This method failed its check, against internal photoemission from one group on 12 channels and photoemission from seven groups on silicon. Between channels, a change in the insulator's conduction edge over the channel's valence edge was 0.68 eV off (root mean square), where 0.5 was allowed and predicting no change gives 0.70. A change of insulator was 0.69 eV off for electrons, against 0.64, and 0.87 for holes, against 0.92. Without silica, both were about twice as far off as predicting no change. Against internal photoemission, the conduction edges of insulators other than silica lay 0.5 eV too low on silicon, on average, and 0.5 eV too high on germanium. Barriers for holes were 0.7 eV too high on average, and Al₂O₃'s and HfO₂'s on silicon 0.9 to 2.3 eV too high. Nine of the alloy channels weren't compared, SiGe among them. The channel's gap, which the barrier for electrons subtracts, is unchecked, as are the density, the permittivity and the bonds.", "properties": {}}, "caveats": ["The potential feels no long-range field, and it sets where the ions near the interface end up, and so the interface's dipole. Melting eight pairs again in r²SCAN moved their mean barriers by up to 0.7 eV, and the standard errors leave that out.", "A stack has a gap if r²SCAN gives it over 0.3 eV at its one k-point. The others are averaged in, and the mean is unsound if they are the majority.", "By our own rule, a cell is partly crystallised if its cations' strongest Bragg peak is over half a perfect crystal's. Glassy ones have 0.15 to 0.4 of it, and some lie between.", "The hybrid's gaps of these glasses can miss those of real films by about 2 eV either way. Silica's is 9.9 eV against a measured 8.9 (Afanas'ev and Stesmans, 2000)."], "caution": "Some of these results are doubtful; see the notes after them.", "this_stack": {"electron_barrier_ev": 3.661, "hole_barrier_ev": 2.597, "r2scan_gap_at_one_k_point_ev": 0.22}, "mean_of_all_stacks": {"electron_barrier_ev": 3.412, "hole_barrier_ev": 2.848, "percent_with_a_gap": 70.0}, "partly_crystallised": false, "strongest_bragg_peak_of_the_cations": 0.157, "mean_atom_of_the_channel_faces": {"bonds_to_insulator_anions": 1.938, "bonds_to_insulator_cations": 0.0, "bonds_along_the_face": 0.0, "share_with_under_four_bonds": 0.062}, "largest_force_left_ev_angstrom": 0.258, "quench_ps": 14.1, "structure_from_learned_potential": {"lattice_angstrom": [[11.592, 0.0, 0.0], [0.0, 11.592, 0.0], [0.0, 0.0, 36.855]], "sites_fractional": [["Ge", 0.0017, 0.0215, 0.3874], ["Ge", 0.2071, 0.2131, 0.4034], ["Ge", 0.0197, 0.4948, 0.3958], ["Ge", 0.2861, 0.8028, 0.3941], ["Ge", 0.5256, 0.9727, 0.3945], ["Ge", 0.7853, 0.316, 0.4019], ["Ge", 0.5278, 0.5198, 0.4031], ["Ge", 0.7263, 0.7356, 0.3945], ["Ge", 0.1308, 0.3609, 0.3567], ["Sn", 0.3846, 0.1309, 0.3638], ["Ge", 0.1365, 0.8929, 0.3533], ["Sn", 0.374, 0.6211, 0.3598], ["Ge", 0.6361, 0.3934, 0.3587], ["Sn", 0.856, 0.1516, 0.3548], ["Ge", 0.627, 0.8615, 0.3493], ["Sn", 0.8909, 0.6337, 0.357], ["Ge", 0.0031, 0.2563, 0.314], ["Ge", 0.2606, 0.0111, 0.315], ["Ge", 0.0137, 0.7633, 0.3151], ["Ge", 0.2463, 0.4931, 0.317], ["Ge", 0.5102, 0.2608, 0.3192], ["Ge", 0.7473, 0.9984, 0.3147], ["Ge", 0.4956, 0.7439, 0.3137], ["Ge", 0.7543, 0.5063, 0.3157], ["Ge", 0.125, 0.125, 0.2765], ["Ge", 0.375, 0.375, 0.2765], ["Ge", 0.125, 0.625, 0.2765], ["Ge", 0.375, 0.875, 0.2765], ["Ge", 0.625, 0.125, 0.2765], ["Ge", 0.875, 0.375, 0.2765], ["Ge", 0.625, 0.625, 0.2765], ["Ge", 0.875, 0.875, 0.2765], ["Ge", 0.0041, 0.9959, 0.2385], ["Ge", 0.2459, 0.2541, 0.2385], ["Ge", 0.0041, 0.4959, 0.2385], ["Ge", 0.2459, 0.7541, 0.2385], ["Ge", 0.5041, 0.9959, 0.2385], ["Ge", 0.7459, 0.2541, 0.2385], ["Ge", 0.5041, 0.4959, 0.2385], ["Ge", 0.7459, 0.7541, 0.2385], ["Ge", 0.125, 0.375, 0.1979], ["Sn", 0.375, 0.125, 0.1979], ["Ge", 0.125, 0.875, 0.1979], ["Sn", 0.375, 0.625, 0.1979], ["Ge", 0.625, 0.375, 0.1979], ["Sn", 0.875, 0.125, 0.1979], ["Ge", 0.625, 0.875, 0.1979], ["Sn", 0.875, 0.625, 0.1979], ["Ge", 0.0041, 0.2541, 0.1573], ["Ge", 0.2459, 0.9959, 0.1573], ["Ge", 0.0041, 0.7541, 0.1573], ["Ge", 0.2459, 0.4959, 0.1573], ["Ge", 0.5041, 0.2541, 0.1573], ["Ge", 0.7459, 0.9959, 0.1573], ["Ge", 0.5041, 0.7541, 0.1573], ["Ge", 0.7459, 0.4959, 0.1573], ["Ge", 0.125, 0.125, 0.1193], ["Ge", 0.375, 0.375, 0.1193], ["Ge", 0.125, 0.625, 0.1193], ["Ge", 0.375, 0.875, 0.1193], ["Ge", 0.625, 0.125, 0.1193], ["Ge", 0.875, 0.375, 0.1193], ["Ge", 0.625, 0.625, 0.1193], ["Ge", 0.875, 0.875, 0.1193], ["Ge", 0.9986, 0.0029, 0.081], ["Ge", 0.2527, 0.2482, 0.0796], ["Ge", 0.0103, 0.4906, 0.0798], ["Ge", 0.2398, 0.7613, 0.079], ["Ge", 0.5077, 0.99, 0.0804], ["Ge", 0.7405, 0.2589, 0.0794], ["Ge", 0.4826, 0.5107, 0.078], ["Ge", 0.752, 0.7492, 0.0827], ["Ge", 0.1308, 0.3681, 0.0384], ["Sn", 0.3664, 0.1005, 0.0384], ["Ge", 0.1058, 0.8766, 0.0396], ["Sn", 0.3525, 0.6559, 0.027], ["Ge", 0.6002, 0.3704, 0.0413], ["Sn", 0.8774, 0.1352, 0.0379], ["Ge", 0.6381, 0.8693, 0.0416], ["Sn", 0.8711, 0.6146, 0.041], ["Ge", 0.0218, 0.246, 0.9944], ["Ge", 0.2073, 0.0089, 0.9947], ["Ge", 0.9486, 0.7893, 0.0023], ["Ge", 0.2561, 0.4801, 0.9943], ["Ge", 0.5251, 0.2033, 0.0004], ["Ge", 0.7449, 0.0016, 0.9978], ["Ge", 0.5429, 0.7379, 0.9983], ["Ge", 0.7151, 0.4983, 0.0026], ["O", 0.1376, 0.6395, 0.8384], ["Si", 0.1996, 0.5587, 0.7146], ["Ba", 0.2594, 0.3302, 0.7766], ["O", 0.6467, 0.1182, 0.9869], ["Ba", 0.8735, 0.5804, 0.5855], ["O", 0.2049, 0.1182, 0.6418], ["O", 0.7523, 0.8039, 0.4383], ["O", 0.2531, 0.7452, 0.9849], ["O", 0.5121, 0.4935, 0.7301], ["O", 0.034, 0.7706, 0.6038], ["O", 0.6847, 0.011, 0.8248], ["O", 0.1147, 0.5355, 0.5934], ["Ba", 0.7835, 0.4337, 0.8254], ["O", 0.5009, 0.8478, 0.535], ["O", 0.0439, 0.0015, 0.6093], ["O", 0.091, 0.9461, 0.6792], ["O", 0.9819, 0.4792, 0.8596], ["O", 0.7238, 0.2821, 0.442], ["Ba", 0.4709, 0.7262, 0.4759], ["O", 0.4628, 0.4928, 0.6604], ["Ba", 0.7652, 0.8075, 0.7957], ["O", 0.5215, 0.268, 0.7213], ["O", 0.9084, 0.4143, 0.5276], ["O", 0.907, 0.283, 0.7682], ["O", 0.2206, 0.42, 0.7128], ["O", 0.152, 0.1188, 0.8113], ["Ba", 0.6784, 0.3872, 0.6621], ["Ba", 0.1957, 0.7696, 0.6511], ["O", 0.9298, 0.932, 0.7668], ["O", 0.1218, 0.134, 0.9827], ["Si", 0.048, 0.8025, 0.8931], ["Si", 0.9795, 0.3244, 0.5531], ["O", 0.9568, 0.1907, 0.5412], ["O", 0.7826, 0.9695, 0.9514], ["Si", 0.1557, 0.6668, 0.4585], ["O", 0.247, 0.981, 0.9507], ["O", 0.3226, 0.3115, 0.9058], ["Ba", 0.928, 0.5898, 0.7352], ["Si", 0.4065, 0.9049, 0.563], ["Ba", 0.8644, 0.582, 0.4825], ["O", 0.1064, 0.5924, 0.6828], ["Si", 0.867, 0.9683, 0.9154], ["O", 0.2684, 0.6209, 0.4796], ["Ba", 0.0606, 0.3756, 0.6554], ["Ba", 0.7414, 0.2345, 0.9242], ["O", 0.9036, 0.4126, 0.4163], ["O", 0.7714, 0.4224, 0.9668], ["Ba", 0.0424, 0.957, 0.4885], ["O", 0.1017, 0.1, 0.416], ["O", 0.7503, 0.7336, 0.7272], ["Ba", 0.4521, 0.0569, 0.746], ["Ba", 0.8845, 0.1187, 0.826], ["O", 0.3033, 0.9424, 0.7967], ["Si", 0.6233, 0.7826, 0.7158], ["O", 0.0602, 0.72, 0.4856], ["Si", 0.5065, 0.4906, 0.8131], ["Ba", 0.5975, 0.7522, 0.6261], ["Si", 0.0041, 0.6079, 0.8444], ["O", 0.2718, 0.1676, 0.7287], ["O", 0.9635, 0.6945, 0.88], ["O", 0.1884, 0.5482, 0.954], ["Ba", 0.3486, 0.2663, 0.6733], ["O", 0.2588, 0.3557, 0.6082], ["O", 0.531, 0.3956, 0.9214], ["O", 0.0884, 0.8878, 0.8625], ["O", 0.4807, 0.4942, 0.4466], ["O", 0.4172, 0.8721, 0.4156], ["O", 0.5867, 0.8342, 0.8586], ["Ba", 0.4825, 0.435, 0.5904], ["O", 0.4861, 0.6093, 0.8959], ["Si", 0.0854, 0.0525, 0.6507], ["Si", 0.5381, 0.1552, 0.5742], ["O", 0.3646, 0.3979, 0.9731], ["Si", 0.1603, 0.6896, 0.9582], ["Ba", 0.4451, 0.758, 0.8061], ["Ba", 0.5175, 0.2012, 0.8532], ["Ba", 0.8351, 0.1376, 0.6067], ["Ba", 0.7317, 0.8817, 0.5389], ["O", 0.6014, 0.5862, 0.8046], ["O", 0.6265, 0.6372, 0.4149], ["O", 0.9237, 0.6407, 0.8092], ["Ba", 0.0732, 0.1056, 0.7416], ["O", 0.3772, 0.1569, 0.8028], ["O", 0.0259, 0.6902, 0.971], ["O", 0.4544, 0.0353, 0.5788], ["O", 0.902, 0.9562, 0.4194], ["O", 0.9368, 0.3399, 0.5954], ["O", 0.6385, 0.6222, 0.9832], ["O", 0.1996, 0.7784, 0.4334], ["Ba", 0.7616, 0.2166, 0.5047], ["O", 0.7857, 0.1822, 0.7132], ["O", 0.3003, 0.4978, 0.5527], ["O", 0.6538, 0.0008, 0.423], ["O", 0.7478, 0.2539, 0.8573], ["O", 0.9973, 0.3027, 0.9518], ["O", 0.4739, 0.2147, 0.9544], ["O", 0.2819, 0.929, 0.5432], ["Ba", 0.4006, 0.9032, 0.9101], ["Ba", 0.1479, 0.1323, 0.9055], ["O", 0.2392, 0.2751, 0.4437], ["Ba", 0.1103, 0.8181, 0.7947], ["O", 0.0925, 0.5642, 0.4332], ["O", 0.3122, 0.0518, 0.8625], ["O", 0.5432, 0.682, 0.6937], ["Ba", 0.6852, 0.7292, 0.9161], ["O", 0.7844, 0.9156, 0.8824], ["O", 0.6818, 0.5474, 0.618], ["Si", 0.7744, 0.9454, 0.4403], ["O", 0.1235, 0.3478, 0.5504], ["Si", 0.2812, 0.0644, 0.8194], ["O", 0.7998, 0.9924, 0.4801], ["O", 0.8815, 0.3915, 0.7026], ["O", 0.1496, 0.6116, 0.7517], ["Ba", 0.1862, 0.7125, 0.5508], ["O", 0.5625, 0.2249, 0.6128], ["O", 0.9778, 0.9019, 0.548], ["O", 0.3285, 0.621, 0.7048], ["O", 0.5566, 0.8308, 0.7515], ["O", 0.6628, 0.1124, 0.5583], ["O", 0.8363, 0.9017, 0.6049], ["O", 0.9167, 0.09, 0.9035], ["O", 0.3862, 0.8162, 0.5973], ["O", 0.5221, 0.3708, 0.7878], ["O", 0.3748, 0.5313, 0.8125], ["O", 0.7038, 0.5198, 0.8927], ["Si", 0.567, 0.4976, 0.8921], ["O", 0.5316, 0.8176, 0.9591], ["Si", 0.8271, 0.299, 0.7325], ["Si", 0.9707, 0.8885, 0.5919], ["O", 0.708, 0.3794, 0.7459], ["O", 0.9854, 0.1417, 0.6633], ["O", 0.4687, 0.2457, 0.5478], ["Ba", 0.9374, 0.4999, 0.9287], ["Ba", 0.2288, 0.1348, 0.574], ["Si", 0.458, 0.5688, 0.6967], ["Si", 0.6551, 0.9561, 0.8639], ["Si", 0.4145, 0.3308, 0.9372], ["Ba", 0.2757, 0.5293, 0.8781], ["O", 0.9657, 0.8702, 0.9231], ["O", 0.7742, 0.6739, 0.5318], ["O", 0.6394, 0.8789, 0.6843], ["O", 0.1589, 0.7409, 0.9162], ["Ba", 0.3358, 0.3951, 0.4894], ["O", 0.5332, 0.4314, 0.8532], ["Si", 0.1998, 0.4384, 0.5776], ["Ba", 0.8408, 0.9684, 0.7018], ["Si", 0.5667, 0.3718, 0.7454], ["O", 0.59, 0.0368, 0.8927]]}, "structure_after_r2scan": {"lattice_angstrom": [[11.592, 0.0, 0.0], [0.0, 11.592, 0.0], [0.0, 0.0, 36.855]], "sites_fractional": [["Ge", 0.006, 0.0131, 0.3851], ["Ge", 0.2064, 0.2044, 0.403], ["Ge", 0.0199, 0.4831, 0.3928], ["Ge", 0.2832, 0.7937, 0.395], ["Ge", 0.5207, 0.9618, 0.3929], ["Ge", 0.7826, 0.3106, 0.3997], ["Ge", 0.5307, 0.5094, 0.4012], ["Ge", 0.7245, 0.728, 0.3922], ["Ge", 0.1314, 0.351, 0.3551], ["Sn", 0.3862, 0.1262, 0.3639], ["Ge", 0.1416, 0.8864, 0.3526], ["Sn", 0.3738, 0.6151, 0.3609], ["Ge", 0.6377, 0.3888, 0.3568], ["Sn", 0.8593, 0.1448, 0.355], ["Ge", 0.6245, 0.8548, 0.3479], ["Sn", 0.8943, 0.6305, 0.3568], ["Ge", 0.0006, 0.2532, 0.3129], ["Ge", 0.2605, 0.0103, 0.3146], ["Ge", 0.014, 0.7618, 0.3143], ["Ge", 0.2454, 0.4907, 0.3164], ["Ge", 0.5095, 0.2585, 0.3181], ["Ge", 0.7453, 0.9958, 0.3144], ["Ge", 0.4914, 0.7392, 0.313], ["Ge", 0.7543, 0.5062, 0.3149], ["Ge", 0.125, 0.125, 0.2765], ["Ge", 0.375, 0.375, 0.2765], ["Ge", 0.125, 0.625, 0.2765], ["Ge", 0.375, 0.875, 0.2765], ["Ge", 0.625, 0.125, 0.2765], ["Ge", 0.875, 0.375, 0.2765], ["Ge", 0.625, 0.625, 0.2765], ["Ge", 0.875, 0.875, 0.2765], ["Ge", 0.0041, 0.9959, 0.2385], ["Ge", 0.2459, 0.2541, 0.2385], ["Ge", 0.0041, 0.4959, 0.2385], ["Ge", 0.2459, 0.7541, 0.2385], ["Ge", 0.5041, 0.9959, 0.2385], ["Ge", 0.7459, 0.2541, 0.2385], ["Ge", 0.5041, 0.4959, 0.2385], ["Ge", 0.7459, 0.7541, 0.2385], ["Ge", 0.125, 0.375, 0.1979], ["Sn", 0.375, 0.125, 0.1979], ["Ge", 0.125, 0.875, 0.1979], ["Sn", 0.375, 0.625, 0.1979], ["Ge", 0.625, 0.375, 0.1979], ["Sn", 0.875, 0.125, 0.1979], ["Ge", 0.625, 0.875, 0.1979], ["Sn", 0.875, 0.625, 0.1979], ["Ge", 0.0041, 0.2541, 0.1573], ["Ge", 0.2459, 0.9959, 0.1573], ["Ge", 0.0041, 0.7541, 0.1573], ["Ge", 0.2459, 0.4959, 0.1573], ["Ge", 0.5041, 0.2541, 0.1573], ["Ge", 0.7459, 0.9959, 0.1573], ["Ge", 0.5041, 0.7541, 0.1573], ["Ge", 0.7459, 0.4959, 0.1573], ["Ge", 0.125, 0.125, 0.1193], ["Ge", 0.375, 0.375, 0.1193], ["Ge", 0.125, 0.625, 0.1193], ["Ge", 0.375, 0.875, 0.1193], ["Ge", 0.625, 0.125, 0.1193], ["Ge", 0.875, 0.375, 0.1193], ["Ge", 0.625, 0.625, 0.1193], ["Ge", 0.875, 0.875, 0.1193], ["Ge", 0.9965, 0.004, 0.0814], ["Ge", 0.2492, 0.2511, 0.0801], ["Ge", 0.0134, 0.4934, 0.0798], ["Ge", 0.2433, 0.7553, 0.0797], ["Ge", 0.506, 0.9892, 0.0821], ["Ge", 0.7409, 0.257, 0.0796], ["Ge", 0.4836, 0.5072, 0.0789], ["Ge", 0.7489, 0.7521, 0.0839], ["Ge", 0.1291, 0.3694, 0.0375], ["Sn", 0.361, 0.0974, 0.0411], ["Ge", 0.1132, 0.8823, 0.0412], ["Sn", 0.3567, 0.6454, 0.0291], ["Ge", 0.5933, 0.3609, 0.0423], ["Sn", 0.8755, 0.1342, 0.0375], ["Ge", 0.628, 0.8643, 0.0435], ["Sn", 0.8503, 0.6015, 0.0439], ["Ge", 0.0215, 0.2431, 0.9953], ["Ge", 0.208, 0.0074, 0.9963], ["Ge", 0.9805, 0.7495, 0.0114], ["Ge", 0.2657, 0.4731, 0.9946], ["Ge", 0.5168, 0.1927, 0.002], ["Ge", 0.7326, 0.9988, 0.0035], ["Ge", 0.5387, 0.7317, 0.9995], ["Ge", 0.7049, 0.4856, 0.0037], ["O", 0.146, 0.6471, 0.8417], ["Si", 0.1959, 0.5226, 0.7092], ["Ba", 0.2825, 0.3257, 0.7676], ["O", 0.6375, 0.1091, 0.9867], ["Ba", 0.8326, 0.5905, 0.5756], ["O", 0.1499, 0.1173, 0.6395], ["O", 0.747, 0.7998, 0.4354], ["O", 0.2581, 0.7424, 0.9862], ["O", 0.4763, 0.467, 0.7327], ["O", 0.9985, 0.753, 0.5957], ["O", 0.692, 0.9749, 0.8288], ["O", 0.1172, 0.5305, 0.5985], ["Ba", 0.8021, 0.4167, 0.8283], ["O", 0.4702, 0.8373, 0.5319], ["O", 0.009, 0.9818, 0.6046], ["O", 0.0554, 0.9283, 0.6752], ["O", 0.0085, 0.4711, 0.8631], ["O", 0.718, 0.2931, 0.4407], ["Ba", 0.4893, 0.6992, 0.477], ["O", 0.4693, 0.4528, 0.6616], ["Ba", 0.7563, 0.7738, 0.7957], ["O", 0.492, 0.2397, 0.7282], ["O", 0.8808, 0.4126, 0.5274], ["O", 0.8902, 0.3449, 0.767], ["O", 0.2177, 0.3859, 0.7011], ["O", 0.1406, 0.0801, 0.8108], ["Ba", 0.6951, 0.4157, 0.6547], ["Ba", 0.1527, 0.7397, 0.6453], ["O", 0.9222, 0.9149, 0.7715], ["O", 0.13, 0.1375, 0.9869], ["Si", 0.0374, 0.7927, 0.8983], ["Si", 0.9363, 0.3272, 0.5579], ["O", 0.913, 0.1923, 0.5486], ["O", 0.7776, 0.931, 0.9623], ["Si", 0.1542, 0.6493, 0.4561], ["O", 0.2329, 0.9718, 0.9521], ["O", 0.3015, 0.2996, 0.9117], ["Ba", 0.9391, 0.5559, 0.7399], ["Si", 0.3717, 0.8956, 0.5579], ["Ba", 0.8429, 0.56, 0.475], ["O", 0.0897, 0.5707, 0.6844], ["Si", 0.8572, 0.9412, 0.9251], ["O", 0.2695, 0.6103, 0.4769], ["Ba", 0.0441, 0.3483, 0.6509], ["Ba", 0.7451, 0.2237, 0.9229], ["O", 0.9033, 0.4042, 0.4136], ["O", 0.7764, 0.4138, 0.9702], ["Ba", 0.0419, 0.9226, 0.4836], ["O", 0.1035, 0.089, 0.4149], ["O", 0.7426, 0.7149, 0.7271], ["Ba", 0.431, 0.0216, 0.7448], ["Ba", 0.9001, 0.0679, 0.8313], ["O", 0.3094, 0.9242, 0.8006], ["Si", 0.6108, 0.7538, 0.7172], ["O", 0.0521, 0.6919, 0.483], ["Si", 0.5218, 0.4685, 0.8154], ["Ba", 0.567, 0.7638, 0.6251], ["Si", 0.0159, 0.6015, 0.8472], ["O", 0.2606, 0.128, 0.7239], ["O", 0.9635, 0.681, 0.883], ["O", 0.2066, 0.5412, 0.9531], ["Ba", 0.3418, 0.2287, 0.6679], ["O", 0.25, 0.3365, 0.6063], ["O", 0.5275, 0.3542, 0.9221], ["O", 0.0592, 0.8913, 0.8695], ["O", 0.4862, 0.4792, 0.4447], ["O", 0.4149, 0.8622, 0.4152], ["O", 0.5696, 0.8276, 0.8682], ["Ba", 0.4615, 0.4174, 0.5897], ["O", 0.4885, 0.5679, 0.897], ["Si", 0.0392, 0.0339, 0.6466], ["Si", 0.5076, 0.1416, 0.5665], ["O", 0.3752, 0.3859, 0.9762], ["Si", 0.1734, 0.6798, 0.959], ["Ba", 0.4364, 0.7346, 0.812], ["Ba", 0.5512, 0.1724, 0.8392], ["Ba", 0.7862, 0.1211, 0.6038], ["Ba", 0.7051, 0.8753, 0.5306], ["O", 0.6117, 0.5721, 0.8116], ["O", 0.6351, 0.6221, 0.4134], ["O", 0.9321, 0.6275, 0.8128], ["Ba", 0.0639, 0.0923, 0.738], ["O", 0.365, 0.1443, 0.8018], ["O", 0.0427, 0.6625, 0.9772], ["O", 0.4166, 0.028, 0.5728], ["O", 0.8995, 0.9448, 0.4146], ["O", 0.8794, 0.3562, 0.598], ["O", 0.6355, 0.6145, 0.9859], ["O", 0.1871, 0.769, 0.4322], ["Ba", 0.7481, 0.2022, 0.5006], ["O", 0.8099, 0.1628, 0.7296], ["O", 0.2749, 0.4743, 0.5495], ["O", 0.6509, 0.9979, 0.4196], ["O", 0.7746, 0.2268, 0.8558], ["O", 0.9958, 0.2908, 0.9518], ["O", 0.4476, 0.1865, 0.958], ["O", 0.2473, 0.9172, 0.5376], ["Ba", 0.415, 0.9389, 0.9161], ["Ba", 0.1361, 0.1209, 0.9074], ["O", 0.2308, 0.2674, 0.4436], ["Ba", 0.1034, 0.8274, 0.8007], ["O", 0.101, 0.5469, 0.429], ["O", 0.3039, 0.046, 0.8639], ["O", 0.5407, 0.6477, 0.6938], ["Ba", 0.6684, 0.6965, 0.9163], ["O", 0.7772, 0.8914, 0.8911], ["O", 0.6508, 0.5692, 0.6109], ["Si", 0.7723, 0.9405, 0.4359], ["O", 0.0812, 0.3401, 0.5595], ["Si", 0.2766, 0.0499, 0.8204], ["O", 0.7985, 0.9896, 0.4753], ["O", 0.8761, 0.3696, 0.6964], ["O", 0.1651, 0.5444, 0.7512], ["Ba", 0.1749, 0.69, 0.5475], ["O", 0.5387, 0.2037, 0.6057], ["O", 0.9452, 0.8923, 0.5412], ["O", 0.318, 0.593, 0.6964], ["O", 0.5435, 0.7907, 0.7543], ["O", 0.6282, 0.0924, 0.5494], ["O", 0.8002, 0.8804, 0.5965], ["O", 0.9069, 0.0645, 0.9158], ["O", 0.3502, 0.8102, 0.5931], ["O", 0.5506, 0.3574, 0.7878], ["O", 0.3878, 0.5019, 0.8148], ["O", 0.7064, 0.4785, 0.8977], ["Si", 0.5697, 0.457, 0.8937], ["O", 0.5271, 0.8049, 0.9594], ["Si", 0.8214, 0.2999, 0.7312], ["Si", 0.9371, 0.8734, 0.5848], ["O", 0.6879, 0.3675, 0.7303], ["O", 0.9291, 0.1113, 0.6587], ["O", 0.4433, 0.2382, 0.5411], ["Ba", 0.94, 0.4898, 0.9304], ["Ba", 0.1854, 0.1208, 0.5712], ["Si", 0.4492, 0.5389, 0.695], ["Si", 0.6565, 0.9379, 0.8695], ["Si", 0.4044, 0.3081, 0.9396], ["Ba", 0.2729, 0.5023, 0.8768], ["O", 0.9552, 0.8411, 0.9321], ["O", 0.723, 0.6616, 0.5172], ["O", 0.6137, 0.8602, 0.6881], ["O", 0.1531, 0.7363, 0.9191], ["Ba", 0.34, 0.3789, 0.4881], ["O", 0.5474, 0.3956, 0.8537], ["Si", 0.1828, 0.4247, 0.5791], ["Ba", 0.8229, 0.9503, 0.7069], ["Si", 0.555, 0.3518, 0.7428], ["O", 0.6047, 0.0419, 0.8937]]}, "definitions": "The barrier for holes is the channel's valence edge less the insulator's, and that for electrons is the insulator's conduction edge less the channel's. By our own rule, the glass's valence edge passes over one filled level for every 20 anions, which in oxides usually puts it 0.2 to 0.7 eV under the highest, and with nitrogen can put it further. Its conduction edge passes over up to as many empty levels that are spread over fewer than ten atoms.", "notes_on_the_results": {"caveats": ["The channel has next to no gap in this calculation, and any that the real one has would lower the barrier for electrons."]}, "run_times": ["r²SCAN and HSE06 on the channel's crystal in our DFT code (8 atoms): 55 s on 16 vCPUs (Intel Xeon).", "melt, quench and vibrations of the glass with PET-MAD, 6 runs (101 atoms): 2,441 to 2,555 s each on 4 vCPUs (AMD EPYC).", "r²SCAN relaxation of the glass in our DFT code, 6 runs (101 atoms): 226 to 687 s each on 16 vCPUs (AMD EPYC, Intel Xeon).", "levels of the glass in our DFT code, once with HSE06 and twice with dielectric-dependent PBE0, 6 runs (101 atoms): 217 to 261 s each on 16 vCPUs (AMD EPYC).", "melt and quench of the insulator on the channel with PET-MAD, 10 runs (236 atoms): 516 to 1,487 s each on 16 vCPUs (AMD EPYC, Intel Xeon).", "r²SCAN relaxation of the stack in our DFT code, 10 runs (236 atoms): 444 to 977 s each on 16 vCPUs (AMD EPYC, Intel Xeon)."]}